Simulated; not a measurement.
{"formula": "Mn3Ni", "space_group": "P4/mmm", "property": "optical response and colour of a metal", "method": {"name": "r²SCAN", "program": "dft", "known_error": "In our tests on 21 metals, its reflectance near 633 nm missed the measured one by 4 percentage points in the median, but by 19 to 28 in copper, TiN and AuAl₂, and in an earlier test by 38 in VN."}, "notes": ["The spectrum is that of independent particles, without local fields or spin–orbit coupling. The free electrons' damping isn't calculated, but taken as 0.1 eV. The transitions between bands are smeared by 0.1 eV, and their lifetimes, which would smooth peaks and dips, are left out.", "A reflectance is a flat surface's at normal incidence, and the colour is that of its mirror reflection in daylight. They and ε are means over polarisations. The film is free-standing and has that mean ε, and the sunlight is AM1.5G. The sphere is far smaller than the wavelength, and a value for a range is a mean over photon energy. The dip is the lowest clear local minimum from 390 to 750 nm, and its place is only rough.", "These are the figures of the magnetic order that is given, and can change much with that order. The plasma energy and colour can be far off if the moments are false.", "The lowest plasmon is taken as the first energy at which ε₁ rises through zero with an ε₂ under 2, or under 5 if that zero is sharp. The strongest peak of energy loss can lie far higher. Over 8 eV ε₁ often grazes zero, so the plasmon can be many eV wide, and another zero could have counted. Its energy hasn't been tested against measurement.", "The remaining notes are on the crystal's structure and ground state.", "r²SCAN can give a metal moments that are too large, or that the real one lacks, and can choose the wrong order.", "r²SCAN's large moments on Mn made several metals' volumes over 5% too large in our tests."], "caution": "The crystal's structure or ground state is in some doubt; see the notes after the results.", "values": {"unscreened_plasma_energy_of_free_electrons_eV": 5.14, "least_unscreened_plasma_energy_over_polarisations_eV": 4.77, "polarisation_of_plasmon_and_onset": "along c", "lowest_plasmon_eV": 14.43, "interband_onset_eV": null, "reflectance_percent": {"450 nm": 43, "550 nm": 42, "633 nm": 41, "650 nm": 42}, "permittivity_at_633_nm": {"ε1": 3.7, "ε2": 13}, "dip_in_reflectance": {"wavelength_nm": 620, "reflectance_percent": 41}, "interband_ε2": {"0.5 eV": 40, "0.75 eV": 32, "1 eV": 21, "1.25 eV": 14, "1.5 eV": 11, "2 eV": 13, "3 eV": 16, "5 eV": 7.1}, "colour_CIELAB": {"L*": 71, "a*": -1, "b*": -1, "C*": 1}, "sunlight_absorbed_by_an_opaque_piece_percent": 45, "daylight_through_a_10_nm_film_percent": 32, "width_of_hyperbolic_range_eV": 0.0, "absorption_of_a_small_sphere_in_water_um2_per_um3": {"400 to 700 nm": 15, "700 to 1350 nm": 8.5}, "mean_interband_ε2_from_800_to_2500_nm": 23}, "structure": {"cell": {"a": 2.954, "c": 6.195}, "sites": [["Mn", "1a", 0, 0, 0], ["Mn", "2h", 0.5, 0.5, 0.2652], ["Ni", "1b", 0, 0, 0.5]], "relaxed_in": "r²SCAN", "starting_structure": "a calculated one from the Alexandria database"}, "ground_state": {"method": "r²SCAN", "program": "dft", "energy_above_hull_meV_per_atom": 7, "magnetic_order": "ferrimagnetic"}, "notes_on_the_results": {"notes": ["The free electrons' plasma energy is 5.14 eV (4.8 across c and 5.8 along c). The plasmon is given for light polarised along c, where the crystal conducts best. That polarisation's ε₁ first rises through zero at 1.91 eV, but with an ε₂ of 7.1 that is too damped to count as a plasmon. The lowest zero that is sharp, or has little loss, is the plasmon at 14.43 eV.", "Up to 8 eV, the mean ε₂ of the transitions between bands has a local peak of 18 at 3.3 eV. For light polarised along c, the ε₂ of the transitions between bands is already over 1 at 0.3 eV, the lowest energy that is looked at, so no onset is given. A clear window, in which it stays under 1 just above the plasmon, is looked for only where the plasmon lies under 5 eV.", "At 633 nm, by axis, ε is 5.1 + 15i across c and 0.94 + 7.3i along c. Depending on the polarisation, it reflects 45% across c and 34% along c, a contrast of 10 points by the unrounded values.", "Between 0.5 and 5 eV, a small sphere of it in water absorbs with its most prominent peak at 1.79 eV, where its cross-section for each volume is 16 μm² per μm³ and ε is −2.7 + 7.0i for the polarisation that absorbs most. By 5 eV that cross-section has risen further, to 71. The sphere's plasmon needs ε₁ near −3.5 and a small ε₂.", "From 1.51 eV to 1.90 eV, ε₁ is negative for one polarisation and positive for another, and that is the widest of several such stretches. But to count as hyperbolic it has to be larger in size than ε₂ in both, and no such range is 0.05 eV wide. Within that stretch it comes nearest at 1.81 eV, where ε is 4.5 + 14i across c and −2.2 + 7.0i along c.", "The remaining notes are on the crystal's structure and ground state.", "The crystal's relaxation moved far from the starting structure.", "The crystal's relaxation began in space group Pmmm with 4 atoms in the primitive cell, and ended within 0.03 Å of the higher symmetry of space group P4/mmm."]}, "run_times": {"this_property": ["r²SCAN single point with independent-particle optics (4 atoms, 3,840 k-points, 1,920-point k-mesh for the optics, 74 bands, k·p interpolation between the k-points, spin-polarised): 89 s on 16 vCPUs (Intel Xeon)."]}}